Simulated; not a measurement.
{"formula": "Al4Sb3As", "space_group": "P-43m", "property": "a dopant's or impurity's charge states, levels and formation energy", "of": {"defect": "Mg on Al's site"}, "series": ["Guests on Al's site in Al4Sb3As (P-43m)", "Mg on Al's site in different crystals"], "results": {"r²SCAN+rVV10": {"method": {"name": "r²SCAN+rVV10 supercell at one k-point, searched from several starting structures in PBEsol, corrected for its size, and set against HSE06's band edges, with the energies of the states that are stable or nearly so from a larger supercell of 96 atoms at four k-points", "program": "VASP 6.6.1 for the supercells and the alignment of the band edges, and our DFT code for the host's permittivities, gap in HSE06 and competing phases, with our own scripts for the search, the relaxations and the size correction", "known_error": "As it's run here, 23 levels of single acceptors were 0.20 eV from measured ones on average, or 48% of their mean depth, and mostly too deep. It gave no value for 1 more, which may be the harder ones. The tests of the method as it's run here weren't blind: the calculation, and our rules for which values count, were refined after results on those cases had been seen, though nothing was fitted to them. With earlier builds and no larger supercell, a blind test missed our pass mark on 15 acceptors, whose depths were 0.20 eV from measured ones on average (75% of the mean depth), and mostly too large. Formation energies were checked only for 8 interstitial 3d metals in Si, and were 0.43 eV (16%) from measured ones on average, and mostly too low.", "formation_energies": "They are VASP's, all raised by 0.02 eV, which is our DFT code's difference from it on single points at a charge of −1, each with its own elements. That is because VASP's PAW files here are lighter."}, "values": {"host_band_gap_in_HSE06_eV": 1.42, "stable_charges": [0, -1], "transition_levels": [{"charges": "0/-1", "above_valence_band_eV": 0.12, "below_conduction_band_eV": 1.3, "kind": "probably a shallow acceptor"}], "formation_energy_with_fermi_level_at_valence_band_top_eV": {"0": 1.07, "-1": 1.19}, "formation_energy_with_fermi_level_in_mid_gap_eV": 0.47, "growth_for_these_energies": {"favours_the_defect": "most", "chemical_potentials_from_elements_at_0_K_eV": {"Mg": -0.82, "Al": -0.48}, "in_equilibrium_with": ["the phases into which the crystal would decompose, in its place", "elemental Sb", "solid AlSb from the Materials Project", "solid Mg₃Sb₂ from the Materials Project"]}, "unpaired_electrons": {"0": 1, "-1": 0}}, "bader_charges": {"method": "Bader's partition of r²SCAN+rVV10's density in our DFT code, on VASP's structures and spins, in units of e. They are usually much smaller than formal charges.", "by_the_cell's_charge": {"0": {"guest": 1.55, "atom_that_it_replaces": 1.91, "nearest_neighbours": [{"element": "Sb", "count": 3, "in_the_perfect_crystal": -1.87}, {"element": "As", "count": 1, "mean_charge": -2.08, "in_the_perfect_crystal": -2.03}]}, "−1": {"guest": 1.56, "atom_that_it_replaces": 1.91, "nearest_neighbours": [{"element": "Sb", "count": 3, "mean_charge": -1.93, "in_the_perfect_crystal": -1.87}, {"element": "As", "count": 1, "mean_charge": -2.09, "in_the_perfect_crystal": -2.03}]}}}, "second_code": {"method": "Our DFT code repeated the stable states in r²SCAN+rVV10 as single points on VASP's structures and spins, with its own PAW files and its own energies of the elements. It then searched each for a lower electronic state, with the spin free and the atoms held. The structures, the band edges, any change in a larger supercell and any hydrogen-like estimate are taken from the first calculation, so those aren't checked.", "levels_above_valence_band": {"(0/−1)": {"VASP_eV": 0.12, "dft_eV": 0.12, "difference_as_percent_of_the_gap": -0.3}}, "formation_energy_from_the_elements_in_mid_gap": {"VASP_eV": 0.11, "dft_eV": 0.13, "difference_as_percent": 22.2}, "search_by_charge": {"0": "It found no state more than 0.05 eV lower.", "−1": "It found no state more than 0.05 eV lower."}}}, "HSE06": {"method": {"name": "HSE06 supercell at one k-point, with the atoms relaxed from where r²SCAN+rVV10 left them after a search in PBEsol, and corrected for its size, with r²SCAN+rVV10's changes of energy in a larger supercell of 96 atoms at four k-points", "program": "Our DFT code, after the semilocal runs in VASP 6.6.1, with our own scripts for the search, the relaxations and the size correction", "known_error": "As it's run here, 22 levels of single acceptors were 0.12 eV from measured ones on average, or 29% of their mean depth. It gave no value for 2 more, which may be the harder ones. The tests of the method as it's run here weren't blind: the calculation, and our rules for which values count, were refined after results on those cases had been seen, though nothing was fitted to them."}, "values": {"host_band_gap_eV": 1.42, "stable_charges": [0, -1], "transition_levels": [{"charges": "0/-1", "above_valence_band_eV": 0.24, "below_conduction_band_eV": 1.19, "doubt": "Its hole may be widely spread, which in so small a cell makes it too deep"}]}}, "DD-RSH-CAM": {"method": {"name": "DD-RSH-CAM supercell at one k-point, with the atoms relaxed from where r²SCAN+rVV10 left them after a search in PBEsol, and corrected for its size, with r²SCAN+rVV10's changes of energy in a larger supercell of 96 atoms at four k-points", "program": "Our DFT code, after the semilocal runs in VASP 6.6.1, with our own scripts for the search, the relaxations and the size correction", "known_error": "As it's run here, 20 levels of single acceptors were 0.53 eV from measured ones on average, or 122% of their mean depth, and mostly too deep. We count that as a miss. It gave no value for 4 more, which may be the harder ones. The tests of the method as it's run here weren't blind: the calculation, and our rules for which values count, were refined after results on those cases had been seen, though nothing was fitted to them."}, "values": {"host_band_gap_eV": 1.47, "stable_charges": [0, -1], "transition_levels": [{"charges": "0/-1", "above_valence_band_eV": 0.3, "below_conduction_band_eV": 1.17, "doubt": "Its hole may be widely spread, which in so small a cell makes it too deep"}]}}}, "formation_energy_from_the_elements_in_mid_gap": {"about": "The guest comes from its element at 0 K, and any atom that it replaces returns to its own, so no compound limits their chemical potentials. The Fermi level is in the middle of HSE06's gap, and each method has its own lowest charge there. The elements have r²SCAN's structures and magnetic orders in each method, but for weak moments and moves worth under 0.05 eV, and any change that r²SCAN found in a larger supercell is added in each. Unless it's noted otherwise, the r²SCAN and rev-vdW-DF2 values are VASP's, shifted by our DFT code's difference from it on single points in r²SCAN. The HSE06 value comes from the same code and supercells as its levels, with no dispersion forces. The rev-vdW-DF2 value comes from single points in VASP on r²SCAN's structures and spins, at each charge within 0.5 eV of the lowest in r²SCAN. HSE06's and rev-vdW-DF2's formation energies haven't been checked against measurements.", "r²SCAN+rVV10": {"program": "VASP, shifted towards our DFT code", "charge": -1, "energy_eV": 0.13}, "HSE06": {"program": "our DFT code", "charge": -1, "energy_eV": 0.19, "by_charge_with_fermi_level_at_valence_band_top_eV": {"0": 0.67, "−1": 0.9}}, "rev-vdW-DF2": {"program": "VASP, shifted towards our DFT code", "charge": -1, "energy_eV": 0.2}, "agreement": {"on_the_sign": "they agree", "spread_eV": 0.07, "spread_as_percent_of_the_mean_size": 40}}, "explaining_quantities": {"about": "These are for the first supercell, and the charges that came out stable, except those whose energy is only an estimate. Each functional relaxes from the last one's structure, and stops once it's predicted to gain under 8 meV more (16 in r²SCAN, after its first step), so distances may be a few hundredths of an Å off its own minimum, or still the last one's. One k-point can split bonds that should be equal, by as much as 6% for a soft centre in a narrow gap, and so a splitting of that size doesn't show a real distortion. A guest's move off its site may be false too. Orbitals are Kohn–Sham ones at the supercell's one k-point, which misses the band edges, and count from that functional's own valence-band top with no correction for the cell's charge, so they aren't transition levels. The nearest atoms needn't all be bonded.", "host_band_edges_on_r²SCAN+rVV10's_structure_with_the_mean_potentials_aligned": {"r²SCAN+rVV10": {"valence_band_top_eV": 0.0, "conduction_band_bottom_eV": 1.13}, "HSE06": {"valence_band_top_eV": -0.26, "conduction_band_bottom_eV": 1.17}}, "host_static_permittivity_in_r²SCAN_principal_values": [11.3, 11.3, 11.3], "r²SCAN+rVV10": {"moments_and_shares": "within VASP's atomic spheres", "nearest_atoms_of_the_replaced_atom_Å": {"As": [2.51], "Sb": [2.65, 2.65, 2.65]}, "by_charge": {"0": {"no_atom_moved_in_this_functional": true, "nearest_atoms_Å": {"As": [2.56], "Sb": [2.75, 2.76, 2.83]}, "largest_move_of_a_host_atom_Å": 0.19, "the_cell's_moment_μB": 1, "moment_on_the_guest_μB": 0.01, "highest_filled_orbital": {"eV": -0.42, "percent_on_the_guest": 1}, "lowest_empty_orbital": {"percent_on_the_guest": 3}}, "-1": {"no_atom_moved_in_this_functional": true, "nearest_atoms_Å": {"As": [2.59], "Sb": [2.74, 2.74, 2.74]}, "guest_off_its_site_Å": 0.08, "the_cell's_moment_μB": 0, "highest_filled_orbital": {"eV": -0.3, "percent_on_the_guest": 3}, "lowest_empty_orbital": {"percent_on_the_guest": 0}}}}, "HSE06": {"moments_and_shares": "Hirshfeld's and Voronoi's, in our DFT code", "nearest_atoms_of_the_replaced_atom_Å": {"As": [2.51], "Sb": [2.65, 2.65, 2.65]}, "by_charge": {"0": {"nearest_atoms_Å": {"As": [2.56], "Sb": [2.75, 2.77, 2.88]}, "largest_move_of_a_host_atom_Å": 0.19, "the_cell's_moment_μB": 1, "moment_on_the_guest_μB": 0.06, "highest_filled_orbital": {"eV": -0.43, "percent_on_the_guest": 5}, "lowest_empty_orbital": {"eV": 0.08, "percent_on_the_guest": 8}}, "-1": {"no_atom_moved_in_this_functional": true, "nearest_atoms_Å": {"As": [2.59], "Sb": [2.73, 2.74, 2.74]}, "guest_off_its_site_Å": 0.08, "the_cell's_moment_μB": 0, "highest_filled_orbital": {"eV": -0.34, "percent_on_the_guest": 7}, "lowest_empty_orbital": {"eV": 2.03, "percent_on_the_guest": 1}}}}, "DD-RSH-CAM": {"moments_and_shares": "Hirshfeld's and Voronoi's, in our DFT code", "nearest_atoms_of_the_replaced_atom_Å": {"As": [2.51], "Sb": [2.65, 2.65, 2.65]}, "by_charge": {"0": {"nearest_atoms_Å": {"As": [2.56], "Sb": [2.75, 2.77, 2.87]}, "largest_move_of_a_host_atom_Å": 0.19, "the_cell's_moment_μB": 1, "moment_on_the_guest_μB": 0.06, "highest_filled_orbital": {"eV": -0.43, "percent_on_the_guest": 5}, "lowest_empty_orbital": {"eV": 0.19, "percent_on_the_guest": 8}}, "-1": {"no_atom_moved_in_this_functional": true, "nearest_atoms_Å": {"As": [2.59], "Sb": [2.73, 2.74, 2.74]}, "guest_off_its_site_Å": 0.08, "the_cell's_moment_μB": 0, "highest_filled_orbital": {"eV": -0.34, "percent_on_the_guest": 7}, "lowest_empty_orbital": {"eV": 2.08, "percent_on_the_guest": 1}}}}}, "structure": {"host": {"relaxed_in": "r²SCAN+rVV10", "relaxed_by": "our DFT code", "cell": {"a": 6.035}, "sites": [["Al", "4e", 0.2401, 0.2401, 0.2401], ["Sb", "3c", 0, 0.5, 0.5], ["As", "1a", 0, 0, 0]], "starting_structure": "an ordered model of a disordered alloy, made by putting other elements into a structure from the Materials Project or the Crystallography Open Database and relaxing it with the learned potential PET-OMat"}, "defect_in_r²SCAN+rVV10": {"supercell_vectors_Å": [[-6.035, -6.035, 6.035], [-6.035, 6.035, 6.035], [-6.035, 0.0, -12.07]], "the_16_nearest_atoms_from_the_guest_by_charge_Å": {"0": [["As", -1.47, -1.48, -1.49], ["Sb", -1.35, 1.68, 1.71], ["Sb", 1.73, 1.67, -1.36], ["Sb", 1.74, -1.4, 1.74], ["Al", -2.85, -2.84, 0.04], ["Al", -2.84, 0.05, -2.85], ["Al", 0.05, -2.85, -2.87], ["Al", -2.79, 3.22, 0.11], ["Al", 0.04, -2.79, 3.22], ["Al", 0.11, 3.22, -2.79], ["Al", 3.23, -2.8, 0.05], ["Al", -2.82, 0.12, 3.22], ["Al", 3.25, 0.1, -2.82], ["Al", 0.08, 3.25, 3.24], ["Al", 3.25, 3.26, 0.06], ["Al", 3.26, 0.11, 3.26]], "-1": [["As", -1.49, -1.49, -1.5], ["Sb", -1.4, 1.67, 1.65], ["Sb", 1.65, 1.67, -1.4], ["Sb", 1.66, -1.41, 1.66], ["Al", -2.87, 0.02, -2.87], ["Al", -2.87, -2.87, 0.01], ["Al", 0.02, -2.88, -2.87], ["Al", -2.84, 0.1, 3.17], ["Al", 3.19, 0.1, -2.83], ["Al", 3.19, -2.84, 0.08], ["Al", 0.07, -2.85, 3.19], ["Al", -2.85, 3.2, 0.08], ["Al", 0.09, 3.21, -2.85], ["Al", 3.2, 0.03, 3.21], ["Al", 3.21, 3.22, 0.01], ["Al", 0.02, 3.22, 3.21]]}}}, "notes": {"on all the methods": ["Charges from +1 to −1 were calculated, in a supercell of 48 atoms whose images lie 10.5 Å apart. There, at one mean-value k-point, away from Γ, VASP relaxed 19 defect structures with PBEsol, and then, with r²SCAN+rVV10, the best at each charge that the defect held. A relaxation stops, often at its first step in the second functional, once it is predicted to gain under 4 meV more in the first or 8 meV in the second (16 after its first step), and that gain is counted. One that runs out of steps may have up to 50 meV left. The size correction (after Kumagai and Oba) uses a static permittivity of 11.3. Of the structures in PBEsol, 8 began from random distortions, at charges of 0 and −1. Where PBEsol left other forms near the best there, the lowest few were relaxed in r²SCAN+rVV10 too. That stage found no clearly lower state that is counted.", "Only the nearest neighbours are listed, so longer bonds may be left out.", "Every value leaves out spin–orbit coupling, which in r²SCAN+rVV10 narrows the host's gap by 0.18 eV (16%).", "The host was relaxed with its symmetry kept. On a coarser k-mesh that both codes took, VASP's gap with the supercell's PAW files differs from our DFT code's in HSE06 by +0.018 eV (+1.3%), and in DD-RSH-CAM by +0.088 eV (+6.0%). The conduction-band bottom is set by our DFT code's gap, so depths below it from VASP's cells would change by as much against VASP's own.", "DD-RSH-CAM's share of exact exchange comes from the electronic permittivity in r²SCAN, and wasn't made self-consistent. Fitted to the screening in the random-phase approximation on r²SCAN's bands, its inverse range is 1.16 Å⁻¹.", "The search can still miss a lower structure. In 91 settled defects of a random sample, twelve further random starting structures at each charge that they held lowered the least energy at some Fermi level by over 0.1 eV in 11, in r²SCAN's first supercell. The median of those falls was 0.4 eV (17% of the gap), and the largest 1.9 eV. Counting unstable charges too, 27 of 424 states fell by over 0.1 eV. This record's values include no such further random structures.", "To scale any error here, 0.1 eV is 7% of this crystal's gap in HSE06. The tests and other runs of ours that the methods' notes cite mostly used earlier builds of the programs."], "on r²SCAN+rVV10": ["Aligned by the mean electrostatic potential, HSE06's valence-band top lies 0.26 eV below r²SCAN+rVV10's, and its conduction-band bottom 0.04 eV above r²SCAN+rVV10's, whose gap is 1.13 eV with the supercell's settings. Unless it is said below, a deep level stays put while those edges move, so its depth changes by that edge's shift.", "With r²SCAN+rVV10, VASP also relaxed the states that are stable or nearly so in a larger supercell, of 96 atoms whose images lie 14.8 Å apart, and corrected them likewise. That changed their energies by −0.27 eV at 0 and +0.01 eV at −1. In that cell they and the perfect crystal were last relaxed with four k-points in place of one, which by itself changed their energies by up to 0.01 eV, except that a state with a trapped or a widely spread carrier kept one, and takes that change from a state without it. The results include those changes, while the structures are the first cell's. Any other charge takes the change of the nearest one that was repeated. Counting from the valence-band top, the first cell alone gave (0/−1) shallow, about 0.059 eV from the valence-band top by a hydrogen-like model.", "At a charge of 0 the hole has a wide orbital made of the band's own states, so that hole's energy is counted from the valence-band top, and moves with it from r²SCAN to HSE06.", "At a charge of −1, it has 1 As at 2.59 Å and 3 Sb at 2.74 Å, where Al had 1 As at 2.51 Å and 3 Sb at 2.65 Å. At a charge of 0, with one unpaired electron and 44% of the atoms' spin on two Sb, it has 1 As at 2.56 Å and 3 Sb at 2.75 to 2.83 Å, where Al had 1 As at 2.51 Å and 3 Sb at 2.65 Å.", "These energies put the crystal 26 meV per atom above its competing phases of other formulas, which is within the functional's error, so it is taken as level with them, which narrows the chemical potentials' range or fixes them.", "With the Fermi level at the valence-band top, the formation energy is 1.56 eV at a charge of +1. By these runs that charge is never stable, and in a larger cell the defect may not keep it.", "With the Fermi level less than 0.24 eV below the conduction-band bottom its energy is below zero, so it would form until it had pushed the Fermi level back.", "The level (0/−1) is probably shallow, since nearly all of its depth is the correction for the cell's size.", "The chemical potentials rest on energies at 0 K in r²SCAN+rVV10, by our DFT code, of the elements, the host and any competing phases, each relaxed within its symmetry and searched for lower magnetic states in small cells. Those phases were picked from lists of known and predicted crystals by earlier calculations and learned potentials' estimates, so one may have been missed. Unmeasured cells that seem to be only the host with a little of the guest weren't counted."], "on HSE06": ["Our DFT code then relaxed the perfect cell and three of the defect's structures in HSE06, on the same lattice but without dispersion forces. The perfect cell's atoms moved by up to 0.01 Å, which gained 0.00 eV, and the defect's structures were given the same moves beforehand. The valence-band top and the gap of 1.42 eV are HSE06's by our DFT code for the crystal's own cell, whose atoms were relaxed likewise, but on a k-mesh and with its symmetry kept. That hardly changed the gap.", "A carrier is widely spread in the hybrid. In so small a cell such a hole's exchange with itself and the size correction tend to make its level too deep, and it may really be shallow.", "At each structure's end our DFT code searched for a lower electronic state, with the net spin free. The atoms were held in that search, so it can miss a state that is lower only once they have moved. For the states that count it found none more than 0.03 eV lower.", "With r²SCAN+rVV10, VASP also relaxed the states that are stable or nearly so in a larger supercell, of 96 atoms whose images lie 14.8 Å apart, and corrected them likewise. That changed their energies by −0.27 eV at 0 and +0.01 eV at −1. In that cell they and the perfect crystal were last relaxed with four k-points in place of one, which by itself changed their energies by up to 0.01 eV, except that a state with a trapped or a widely spread carrier kept one, and takes that change from a state without it. HSE06 wasn't run in that cell, and its energies at those charges are given the same changes. Any other charge takes the change of the nearest one that was repeated.", "As the Fermi level rises through the gap, the defect's charge goes from 0 to −1. (0/−1) lies 0.24 eV above the valence-band top and 1.19 eV below the conduction-band bottom. No positive state was found to be stable in the gap (though the crossing (+1/0) lies only 0.43 eV inside the valence band).", "Counting from the valence-band top, the study from r²SCAN+rVV10's energies, in the same gap, has (0/−1) at 0.12 eV.", "At a charge of −1, it has 1 As at 2.59 Å and 3 Sb at 2.74 Å, where Al had 1 As at 2.52 Å and 3 Sb at 2.65 Å. At a charge of 0, with one unpaired electron and 35% of the atoms' spin on one Sb, it has 1 As at 2.56 Å and 3 Sb at 2.75 to 2.88 Å, where Al had 1 As at 2.52 Å and 3 Sb at 2.65 Å.", "The defect's own relaxation in HSE06 gained 0.02 eV at +1, 0.02 eV at 0 and 0.00 eV at −1. At a charge of 0 a carrier has a wide orbital, which in so small a cell gains up to 0.10 eV too much by exchange with itself, so it may be bound that much less.", "The following capture's numbers are only for information, and aren't settled, since a carrier has a wide orbital, which so small a cell confines. At a charge of 0 the defect can capture an electron from the conduction-band bottom, which frees 1.19 eV. By the forces that set off that motion, the phonons' mean energy is 30 meV, and so the Huang–Rhys factor is 5.3. That makes the band 0.16 eV wide at half its height in the cold, and 0.22 eV at 300 K. The two states' parabolas cross 1.7 eV up, which is the classical barrier to capture without light. Any error in HSE06's gap passes into these energies.", "The search can miss holes that are trapped on separate anions, and the hybrid was given a further start for them only where its notes say so, on one choice of atoms. So a state with several holes may lie lower than any here, by some tenths of an eV or more, which would move or add levels on the valence band's side."], "on DD-RSH-CAM": ["Our DFT code then relaxed the perfect cell and three of the defect's structures in DD-RSH-CAM, on the same lattice but without dispersion forces. The perfect cell's atoms hardly moved. The valence-band top and the gap of 1.47 eV are DD-RSH-CAM's by our DFT code for the crystal's own cell, whose atoms were relaxed likewise, but on a k-mesh and with its symmetry kept. That hardly changed the gap. DD-RSH-CAM's share of exact exchange falls from 100% at short range to 10% at long range, which is the inverse of the crystal's electronic permittivity, and is half way between at 0.4 Å.", "A carrier is widely spread in the hybrid. In so small a cell such a hole's exchange with itself and the size correction tend to make its level too deep, and it may really be shallow.", "At each structure's end our DFT code searched for a lower electronic state, with the net spin free. The atoms were held in that search, so it can miss a state that is lower only once they have moved. For the states that count it found none more than 0.03 eV lower.", "With r²SCAN+rVV10, VASP also relaxed the states that are stable or nearly so in a larger supercell, of 96 atoms whose images lie 14.8 Å apart, and corrected them likewise. That changed their energies by −0.27 eV at 0 and +0.01 eV at −1. In that cell they and the perfect crystal were last relaxed with four k-points in place of one, which by itself changed their energies by up to 0.01 eV, except that a state with a trapped or a widely spread carrier kept one, and takes that change from a state without it. DD-RSH-CAM wasn't run in that cell, and its energies at those charges are given the same changes. Any other charge takes the change of the nearest one that was repeated.", "As the Fermi level rises through the gap, the defect's charge goes from 0 to −1. (0/−1) lies 0.30 eV above the valence-band top and 1.17 eV below the conduction-band bottom. No positive state was found to be stable in the gap (though the crossing (+1/0) lies only 0.35 eV inside the valence band).", "Counting from the valence-band top, the study from r²SCAN+rVV10's energies, in HSE06's gap of 1.4 eV, has (0/−1) at 0.12 eV. That puts (0/−1) 1.30 eV below HSE06's conduction-band bottom.", "At a charge of −1, it has 1 As at 2.59 Å and 3 Sb at 2.74 Å, where Al had 1 As at 2.51 Å and 3 Sb at 2.65 Å. At a charge of 0, with one unpaired electron and 33% of the atoms' spin on one Sb, it has 1 As at 2.56 Å and 3 Sb at 2.75 to 2.87 Å, where Al had 1 As at 2.51 Å and 3 Sb at 2.65 Å.", "The defect's own relaxation in DD-RSH-CAM gained 0.01 eV at +1, 0.01 eV at 0 and 0.00 eV at −1. At a charge of 0 a carrier has a wide orbital, which in so small a cell gains up to 0.17 eV too much by exchange with itself, so it may be bound that much less.", "The following capture's numbers are only for information, and aren't settled, since a carrier has a wide orbital, which so small a cell confines. At a charge of 0 the defect can capture an electron from the conduction-band bottom, which frees 1.17 eV. By the forces that set off that motion, the phonons' mean energy is 30 meV, and so the Huang–Rhys factor is 4.9. That makes the band 0.15 eV wide at half its height in the cold, and 0.21 eV at 300 K. The two states' parabolas cross 1.8 eV up, which is the classical barrier to capture without light. Any error in DD-RSH-CAM's gap passes into these energies.", "The search can miss holes that are trapped on separate anions, and the hybrid was given a further start for them only where its notes say so, on one choice of atoms. So a state with several holes may lie lower than any here, by some tenths of an eV or more, which would move or add levels on the valence band's side."]}, "run_times": ["HSE06 single point, with a search for lower states, in our DFT code, 2 runs (48 atoms): 75 to 87 s each on 8 vCPUs (AMD EPYC, Intel Xeon).", "HSE06 relaxation, with a search for lower states, in our DFT code (48 atoms): 15 s on one H200.", "HSE06 band edges of the host in our DFT code (8 atoms): 7 s on 16 vCPUs (AMD EPYC).", "HSE06 relaxation of the host's own cell in our DFT code (8 atoms): 12 s on 8 vCPUs (Intel Xeon).", "HSE06 band edges of the host in our DFT code (8 atoms): 7 s on 8 vCPUs (AMD EPYC).", "HSE06 relaxation, with a search for lower states, in our DFT code, 3 runs (48 atoms): 165 to 447 s each on 8 vCPUs (AMD EPYC, Intel Xeon).", "DD-RSH-CAM single point, with a search for lower states, in our DFT code, 2 runs (48 atoms): 112 to 124 s each on 8 vCPUs (AMD EPYC).", "DD-RSH-CAM relaxation, with a search for lower states, in our DFT code, 4 runs (48 atoms): 78 to 1,031 s each on 8 vCPUs (AMD EPYC, Intel Xeon).", "DD-RSH-CAM band edges of the host in our DFT code (8 atoms): 8 s on 16 vCPUs (AMD EPYC).", "DD-RSH-CAM relaxation of the host's own cell in our DFT code (8 atoms): 22 s on 8 vCPUs (Intel Xeon).", "DD-RSH-CAM band edges of the host in our DFT code (8 atoms): 44 s on 8 vCPUs (Intel Xeon).", "HSE06 single point of a reference in our DFT code, 2 runs (1 to 2 atoms): 11 to 17 s each on 8 vCPUs (AMD EPYC).", "r²SCAN+rVV10 single point, with a search for lower states, in our DFT code, 3 runs (48 atoms): 40 to 94 s each on 8 vCPUs (AMD EPYC, Intel Xeon).", "r²SCAN+rVV10 single point of a reference in our DFT code, 2 runs (1 to 2 atoms): 4 s each on 8 vCPUs (AMD EPYC)."]}